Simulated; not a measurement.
{"formula": "MnRuSi2", "space_group": "Pmma", "property": "Bader charges", "method": {"name": "r²SCAN, with Bader's analysis of the density", "program": "our DFT code", "known_error": "In our tests on over 100 crystals, our DFT code's and VASP's mean charges of an element differed by 0.01 e in the median, and by about 0.3 e at most, in perchlorates, where our DFT code's match a calculation with all the electrons."}, "notes": ["Sites are numbered by element in the order of the structure's list, and are given only where an element's atoms differ by 0.05 e or more.", "A Bader charge is not an oxidation state: in a salt it's usually smaller, and in an alloy it also counts how the atoms share the space.", "Our own script averages the atoms' charges, and gives any maximum of the density on a bond between two like atoms of a non-metal or metalloid to those atoms.", "Electrons between the atoms, as in an electride, count as an atom's unless the density has a maximum there.", "The remaining notes are on the crystal's structure and ground state.", "r²SCAN can give a metal moments that are too large, or that the real one lacks, and can choose the wrong order."], "structure": {"cell": {"a": 4.034, "b": 2.856, "c": 8.022}, "sites": [["Mn", "2e", 0.25, 0, 0.1207], ["Ru", "2e", 0.25, 0, 0.6281], ["Si", "2f", 0.25, 0.5, 0.3624], ["Si", "2f", 0.25, 0.5, 0.8854]], "relaxed_in": "r²SCAN", "starting_structure": "a calculated one from the Alexandria database"}, "values": {"mean_charges_e": {"Mn": -0.07, "Ru": -0.91, "Si": 0.49}, "charges_of_unlike_sites_e": {"Si1": 0.64, "Si2": 0.33}, "mean_basin_volumes_Å3": {"Mn": 10.6, "Ru": 15.2, "Si": 10.2}}, "ground_state": {"method": "r²SCAN", "program": "our DFT code", "energy_above_hull_meV_per_atom": 141, "magnetic_order": "ferromagnetic"}, "run_times": {"this_property": ["Our DFT code, r²SCAN single point with Bader charges (8 atoms, 1,152 k-points, spin-polarised): 49 s on 16 vCPUs (Intel Xeon)."]}}